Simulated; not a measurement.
{"what": "Modifying a surface, as before an etch: added N, on bare Ir(100)", "coverage": "1 N atom in the cell, which is 0.9 per nm², or 1/16 for each (1×1) cell of the unreconstructed face", "series": "The coverage changes, through 1, 4, 8, 12 and 16 in the cell.", "method": "Plane-wave PAW DFT in our DFT code, with a smooth cutoff centred on 570 eV, a Γ-centred 3×3 mesh, a dipole correction, and Gaussian smearing of 0.2 eV, extrapolated to zero. Slabs and gases were relaxed in r²SCAN+rVV10. RPBE and rev-vdW-DF2 are single points on the r²SCAN+rVV10 structures and lattice, and of those only rev-vdW-DF2 has dispersion. The cell keeps the untreated lattice, so a modified layer can be strained. Energies have no zero-point, thermal or spin–orbit terms, and none is a barrier. Each slab's energy had a search for lower electronic states, spin-polarised ones included. Each gas is the lowest of a few shapes, in each functional's own lowest spin, which needn't be the measured ground state.", "starting_surface": "Ir₈₀, over 117.6 Å². The slab was cut from the bulk crystal, with 5 atomic layers. The lowest 2 are held at the bulk's places. It lacks any reconstruction that needs a larger cell or another number of atoms, which the real clean face can have.", "search": "Basin hopping with short anneals, on the learned potentials PET-MAD-XS and PET-MAD-S (1.6), which have no spin, tried 5,702 structures, with the added atoms on the surface, in its bonds and beneath it. The lowest structures with other added elements were also tried here, first on a learned potential. The surface's own atoms could move, but none was added or lost. A structure didn't count if a molecule had come off, if two like added atoms had bonded, if one lay among the held atoms, or if it stood over 6 Å above the starting top. DFT calculated 9 of them and relaxed 3, with PET-MAD-S choosing the optimiser's steps. DFT ranked them without spin, apart from the few that had a search for lower states. The lowest in this cell needn't be the real surface's form, nor one that it can reach.", "known_errors": "This kind's check against measurements passed for structures, and missed for energies and levels. In r²SCAN+rVV10, 25 bond lengths of adatoms on metals, Si and Ge were off by a mean 1.3% (0.03 Å), and the commonest site was right in all 30 layers, though for I on Ni(100) the lowest structure was a rebuilt one, and not the measured overlayer. It overbound H, O, Cl and I on metals by a mean 12% of the bond to the free atom (0.41 eV in 14 cases, against a mark of 8%), and by 28% in the four with a halogen. On those 14, rev-vdW-DF2 erred by 12% and RPBE by 5%. They take the lowest calculated coverage, which can be below the measured one. In r²SCAN+rVV10, eight changes of a work function, ionisation energy or electron affinity were off by a mean 38% (0.51 eV, against a mark of 25%), and 11 of 12 measured signs were right. The largest error was 87% (2.6 eV), for O on diamond, where the search found a rebuilt layer that the real surface needn't have. Against nine measured enthalpies of reactions among main-group gases, the bare electronic energies were off by a mean 2% (0.16 eV) in r²SCAN+rVV10, 8% in RPBE, 5% in rev-vdW-DF2 and 2% in HSE06. Against four of tungsten's fluorides, which also lack spin–orbit coupling, r²SCAN+rVV10 overbound by a mean 7% (0.9 eV). Removal energies haven't been checked against measurements, and aren't etch rates. They can jump by several eV between coverages, with how well the hole heals. Of about 1,600 whose remaining atoms another calculation also reached, a fifth were over 10% lower with the rest in its lowest known form. RPBE's removal energies can be far below the others'. In one test each on Si, TiN and HfO₂, relaxing the slabs in RPBE at its own volume raised them by 1, 5 and 19% (up to 0.65 eV), which closed under a fifth of that difference. A second search, twice as hard and from another seed, ended over 0.05 eV a cell above or below the first in 3 of 78 plain overlayers, and in 33 of 76 rebuilt layers. Those 33 differed by a median 3% of the mean reaction energy (0.04 eV), and four by over 10%. On the same structures and one k-point, VASP differed from our DFT code by a mean 0.7% in both 173 reaction energies (0.01 eV) and 100 removal energies (0.03 eV).", "lowest_structure_in_r²SCAN+rVV10": "The added atoms lie on the surface, and break none of its back bonds.", "reaction_energies_eV (negative is downhill)": [{"reaction": "1/2 N₂(g) → N(surface)", "mean_from_the_starting_surface": {"r²SCAN+rVV10": -0.28, "RPBE": 0.2, "rev-vdW-DF2": -0.2}, "methods_on_its_sign": "they disagree, though the two with dispersion agree"}, {"reaction": "N(g) → N(surface)", "mean_from_the_starting_surface": {"r²SCAN+rVV10": -5.08, "RPBE": -4.86, "rev-vdW-DF2": -5.36}, "methods_on_its_sign": "they agree"}, {"reaction": "NH₃(g) → N(surface) + 3/2 H₂(g)", "mean_from_the_starting_surface": {"r²SCAN+rVV10": 0.71, "RPBE": 1.0, "rev-vdW-DF2": 0.64}, "methods_on_its_sign": "they agree"}], "taking_off_an_atom": {"about": "The energy to take one atom of the surface into the gas, alone or with ligands from within 5 Å. PET-MAD-S ranked up to 12 unlike atoms that have enough within that reach, mostly with only their own and the nearest others, and DFT relaxed what the easiest of those left behind. That had no further search, so each value is an upper bound on its reaction's energy in this cell. A lone atom was taken from a modified site. Bonds and moves are net changes, since a like atom can drop into the hole. Only these products were tried.", "from_this_surface": [{"leaves_as": "Ir(g)", "its_unpaired_electrons_in_r²SCAN+rVV10": 3, "energy_eV": {"r²SCAN+rVV10": 7.95, "RPBE": 6.66, "rev-vdW-DF2": 8.04}, "methods_on_the_sign": "they agree", "bonds_cut": {"Ir–Ir": 8, "Ir–N": 1}, "atoms_tried": 1, "largest_move_of_the_rest_Å": 0.2}], "from_the_starting_surface": [{"leaves_as": "Ir(g)", "its_unpaired_electrons_in_r²SCAN+rVV10": 3, "energy_eV": {"r²SCAN+rVV10": 8.32, "RPBE": 7.08, "rev-vdW-DF2": 8.44}, "methods_on_the_sign": "they agree", "bonds_cut": {"Ir–Ir": 8}, "atoms_tried": 1, "largest_move_of_the_rest_Å": 0.06}]}, "the_modified_layer": {"about": "All in r²SCAN+rVV10, as means over each group. For the surface's own atoms, two numbers are the values before and after the modification. Bonds are judged by distance. A back bond joins two of the starting surface's atoms, other than H and terminal groups, and counts as broken once it's 25% longer or another atom has gone into it. ICOHP (more negative for a stronger covalent bond, and not a bond energy) and the bond order ICOBI come from our DFT code's own, still provisional projection, and compare only between bonds of the same elements. Bader's charges are left out where their basins are in doubt. Löwdin's depend on the projection, and show only trends.", "added_atoms": [{"atoms": "1 N, bonded to 4 Ir", "height_over_those_Å": 0.87, "Bader_charge_e": -0.86, "Löwdin_charge_e": -0.73, "N–Ir": {"length_Å": 2.089, "ICOHP_eV": -3.49, "ICOBI": 0.51}}], "lowest_and_highest_added_atom_over_the_starting_top_Å": [0.93, 0.93], "mean_distance_to_the_nearest_like_added_atom_Å": {"N": 10.84}, "the_surface's_atoms": [{"atoms": "4 Ir, bonded to 1 N of the added atoms", "rise_Å": 0.06, "Bader_charge_e": [-0.06, 0.15], "change_of_Löwdin_charge_e": 0.16, "back_bonds_an_atom": {"before": 8.0, "kept": 8.0}, "kept_back_bonds": {"to": "Ir", "length_Å": [2.673, 2.698], "ICOHP_eV": [-1.62, -1.42], "ICOBI": [0.297, 0.259]}}], "broken_back_bonds_in_the_cell": 0}, "levels_eV": {"work_function_before_and_after": {"r²SCAN+rVV10": [5.73, 5.73], "RPBE": [5.4, 5.4], "rev-vdW-DF2": [5.8, 5.8]}, "its_change": {"r²SCAN+rVV10": -0.01, "RPBE": 0.0, "rev-vdW-DF2": 0.0}}, "other_structures": {"others_that_r²SCAN+rVV10_relaxed_to_within_0.01_to_0.2_eV_a_cell": 1, "some_with_other_sites_or_bonds (which needn't be the next lowest)": [{"r²SCAN+rVV10_energy_above_this_one_eV_a_cell": 0.09, "added_atoms": "1 N bonded to 2 Ir. Broken bonds of the surface's own: 0."}, {"r²SCAN+rVV10_energy_above_this_one_eV_a_cell": 0.23, "added_atoms": "1 N bonded to 3 Ir. Broken bonds of the surface's own: 8. New ones: 2."}]}, "structure": {"about": "Relaxed in r²SCAN+rVV10, in Cartesian Å, and without its 32 deepest atoms.", "cell": [[10.844, 0.0, 0.0], [0.0, 10.844, 0.0], [0.0, 0.0, 27.0]], "added": ["N 5.42 2.71 10.51"], "others": ["Ir 6.76 4.05 9.64", "Ir 4.08 4.05 9.64", "Ir 6.76 1.37 9.64", "Ir 4.08 1.37 9.64", "Ir 9.49 9.49 9.59", "Ir 1.36 6.78 9.59", "Ir 1.36 9.49 9.59", "Ir 9.49 6.78 9.59", "Ir 6.78 6.78 9.58", "Ir 1.36 1.35 9.58", "Ir 6.78 9.49 9.58", "Ir 9.49 1.35 9.58", "Ir 9.49 4.07 9.58", "Ir 1.36 4.07 9.58", "Ir 4.07 6.78 9.58", "Ir 4.07 9.49 9.58", "Ir 2.72 0.01 7.79", "Ir 8.13 0.01 7.79", "Ir 2.72 5.42 7.79", "Ir 8.13 5.42 7.79", "Ir 5.42 8.13 7.78", "Ir 10.84 2.71 7.78", "Ir 2.71 8.13 7.78", "Ir 8.14 8.13 7.78", "Ir 0.00 5.43 7.78", "Ir 10.84 10.84 7.78", "Ir 0.00 8.13 7.78", "Ir 5.42 10.83 7.77", "Ir 2.70 2.71 7.77", "Ir 8.15 2.71 7.77", "Ir 5.42 5.43 7.77", "Ir 5.42 2.71 7.70", "Ir 4.07 6.78 5.84", "Ir 4.07 9.49 5.84", "Ir 6.78 6.78 5.84", "Ir 9.49 4.07 5.84", "Ir 9.49 1.36 5.84", "Ir 1.36 1.35 5.84", "Ir 6.78 9.49 5.84", "Ir 1.36 4.07 5.84", "Ir 4.06 4.07 5.83", "Ir 4.06 1.35 5.83", "Ir 6.78 1.35 5.83", "Ir 6.78 4.07 5.83", "Ir 1.35 9.49 5.83", "Ir 9.49 9.49 5.83", "Ir 1.35 6.78 5.83", "Ir 9.49 6.78 5.83"]}, "run_times": ["r²SCAN+rVV10 relaxation of the starting surface in our DFT code, with other functionals' single points (80 atoms): 6,289 s on 16 vCPUs (Intel Xeon).", "r²SCAN+rVV10 relaxations of a gas in our DFT code, with other functionals' single points, 5 runs (1 to 4 atoms): 29 to 1,211 s each on 8 vCPUs (AMD EPYC, Intel Xeon).", "r²SCAN+rVV10 relaxations with the treatment undone, in our DFT code (80 atoms): 71 s on 32 vCPUs (AMD EPYC).", "r²SCAN+rVV10 relaxations of the surfaces that products leave behind, in our DFT code, with other functionals' single points, 2 runs (79 to 80 atoms): 1,375 to 1,624 s each on 32 vCPUs (AMD EPYC, Intel Xeon).", "basin hopping on the learned potentials PET-MAD-XS and PET-MAD-S (1.6), 2 runs (81 atoms): 684 to 1,007 s each on 16 vCPUs (AMD EPYC, Intel Xeon).", "r²SCAN+rVV10 relaxations of a coverage's candidates in our DFT code, with other functionals' single points (81 atoms): 8,817 s on 32 vCPUs (Intel Xeon).", "relaxations with a learned potential, and not DFT (81 atoms): 1 s on one shared H100."]}